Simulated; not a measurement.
{"formula": "CaY2SnC", "space_group": "P4/mmm", "property": "relaxed structure and formation energy", "method": {"name": "r²SCAN", "program": "dft", "known_error": "On alloys and other crystals with few anions or none in our tests, it missed measured formation enthalpies by 0.05 eV per atom and volumes by 1.5% on average. Its competing phases and elements may have used any of our builds. Put on one zero, their energies agreed within 0.13 meV per atom in nine of ten, but about one magnetic run in fifty ended in another state."}, "notes": ["A learned potential took the relaxation's first steps, and DFT finished it. No distortion of lower symmetry was looked for, except any that an order of spins or orbitals brings, so the crystal may be unstable against one.", "The values with spin–orbit coupling rest on a further run, with no atom moved. All the others leave it out.", "The hull is built from a list of measured and predicted phases of these elements, in the same method. Most of those were relaxed by a learned potential and then loosely by DFT, which in a few left the potential's cell as it was.", "In our tests the cohesive energies of 22 transition metals missed by 0.4 eV per atom on average, and a compound carries its elements' errors in proportion.", "The states at the Fermi level are averaged over about 0.1 eV.", "Our list of phases has no other structure of this formula, so none was compared.", "r²SCAN puts grey tin, the reference for Sn, about 0.1 eV per atom too far below white tin, the metal (against the real difference in Mehl et al., arXiv:2010.07168). So a metal's formation energy can be about 0.1 eV too high for each Sn atom, as our fit to measured intermetallics also finds, with a wide scatter. That changes its energy above the hull only where elemental Sn is a competing phase."], "values": {"formation_energy_eV_per_atom": -0.689, "energy_above_hull_meV_per_atom": 22, "cohesive_energy_eV_per_atom": 4.93, "band_gap_eV": 0.0, "states_at_fermi_level_per_eV_per_atom": 0.09, "unenhanced_sommerfeld_coefficient_mJ_per_K2_per_mol_of_atoms": 0.2, "density_g_per_cm3": 4.87, "volume_Å3_per_atom": 23.76, "magnetic_order": "none", "formation_energy_with_spin_orbit_eV_per_atom": -0.69, "band_gap_with_spin_orbit_eV": 0.0, "states_at_fermi_level_with_spin_orbit_per_eV_per_atom": 0.09, "dimensions_of_bonding": 3, "is_polar": false, "nearest_neighbours_Å": {"Y–C": 2.45, "Ca–C": 2.47, "Ca–Sn": 3.47}, "neighbours": {"Ca": "2 C at 2.47 Å (180° apart), 4 Sn at 3.47 Å and 8 Y at 3.48 Å", "Y": "2 C at 2.45 Å (180° apart), 4 Y at 3.47 Å, 4 Ca at 3.48 Å and 4 Sn at 3.48 Å", "Sn": "4 Ca at 3.47 Å and 8 Y at 3.48 Å [cuboctahedron]", "C": "4 Y at 2.45 Å and 2 Ca at 2.47 Å [CY₄Ca₂ octahedron]"}, "lowest_mixture_of_other_formulas": [{"formula": "Y3SnC", "space_group": "Pm-3m", "share_of_atoms": 0.556, "formation_energy_eV_per_atom": -0.78, "structure_is_from": "the Materials Project"}, {"formula": "Ca2Sn", "space_group": "Pnma", "share_of_atoms": 0.267, "formation_energy_eV_per_atom": -0.766, "structure_is_from": "the Materials Project"}, {"formula": "Y3C4", "space_group": "P4/mnc", "share_of_atoms": 0.156, "formation_energy_eV_per_atom": -0.475, "structure_is_from": "the Materials Project"}, {"formula": "Ca", "share_of_atoms": 0.022}], "energy_above_that_mixture_meV_per_atom": 22}, "structure": {"cell": {"a": 4.905, "c": 4.937}, "sites": [["Ca", "1a", 0, 0, 0], ["Y", "2e", 0, 0.5, 0.5], ["Sn", "1c", 0.5, 0.5, 0], ["C", "1b", 0, 0, 0.5]], "relaxed_in": "r²SCAN", "before_relaxation": {"source": "a calculated one from the Alexandria database", "space_group": "P4/mmm", "cell": {"a": 4.92, "c": 4.953}, "sites": [["Ca", "1a", 0, 0, 0], ["Y", "2e", 0, 0.5, 0.5], ["Sn", "1c", 0.5, 0.5, 0], ["C", "1b", 0, 0, 0.5]]}}, "notes_on_the_results": {"notes": ["The formation energy is relative to fcc Ca, hcp Y (ferromagnetic in r²SCAN, unlike the real metal; the moments lower that metal by about 40 meV per Y atom), grey Sn and graphite.", "No lower state came from starting with parallel spins.", "It has no gap, as the valence and conduction bands overlap, by at least 0.51 eV.", "With spin–orbit coupling it has no gap, as the valence and conduction bands overlap by at least 0.49 eV. Without it there is none, as they overlap by at least 0.51 eV. The two overlaps come from different k-points, so a change in them needn't all be the coupling's."]}, "run_times": {"relaxation_and_ground_state": ["The learned potential PET-MAD, first guess at the structure, which DFT may not use (5 atoms): 10 s on 4 vCPUs (AMD EPYC).", "r²SCAN single point, 5 runs (5 atoms): from 6 s (250 k-points, light settings) to 10 s (250 k-points, spin-polarised, light settings) on 4 vCPUs (AMD EPYC), summing to 42 s.", "r²SCAN relaxation (5 atoms, 320 k-points, 4 steps): 11 s on 4 vCPUs (AMD EPYC).", "r²SCAN single point with band energies, 3 runs (5 atoms, 360 k-points): from 6 s (bands at 13 k-points) to 11 s (bands at 186 k-points) on 4 vCPUs (AMD EPYC), summing to 25 s.", "r²SCAN single point with band energies (5 atoms, 360 k-points, bands at 560 k-points): 9 s on 16 vCPUs (AMD EPYC).", "r²SCAN single point with density of states (5 atoms, 216 k-points, 1,728-point k-mesh for the density of states): 14 s on 4 vCPUs (AMD EPYC).", "r²SCAN+SOC single point with density of states (5 atoms, 216 k-points, 1,728-point k-mesh for the density of states): 18 s on 16 vCPUs (AMD EPYC).", "r²SCAN+SOC single point with band energies (5 atoms, 216 k-points, bands at 14 k-points): 13 s on 4 vCPUs (AMD EPYC).", "Together these used 15 vCPU-minutes."]}}